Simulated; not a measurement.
{"step": "Al(CH2CHCH2)Cl* → AlCl* + CH2CHCH2*", "face": "RhAl(110)", "about": "Part of a network of reactions for the thermal atomic layer deposition of RhAl on itself. The slab was cut from the crystal at rev-vdW-DF2's lattice (a = 2.990 Å), and is 6.4 Å thick, with its lowest 50% of atoms held and Al and Rh outermost. In rev-vdW-DF2 it had the lowest surface energy of 8 endings of 5 low-index faces that aren't polar, each in its smallest cell, at chemical potentials midway between those of the film's equilibria with its two neighbouring solids. In rev-vdW-DF2's tests of this slab with Cl, CO and an adatom, a finer k-mesh than the energies' moved an energy of adsorption by up to 0.04 eV (2.3%), a wider cell (where the site was the same) by 0.009 eV (0.5%), and more held layers by 0.06 eV (3.7%), where the percentages are of those energies' mean size.", "method": "Plane-wave PAW DFT in our DFT code. rev-vdW-DF2 made the structures and vibrations, from starts that learned potentials proposed, and r²SCAN+rVV10, optB88-vdW and RPBE are single points on those structures. optB88-vdW is close kin to rev-vdW-DF2, so their agreement shows little, and RPBE has no dispersion, so it binds large fragments too weakly. A star marks what is adsorbed. Each fragment is alone in its cell on a clean face, where a film that grows is crowded and rough. Energies are electronic, with no zero-point energy unless they say so. The slab is Al32Rh32, with its lowest 32 atoms held, in a cell of 1.01 nm² by 22.5 Å, with a dipole correction. Its k-mesh is 2×2 shifted for structures and 3×3 for energies, which are extrapolated from a Gaussian smearing of 0.2 eV. Each energy had a search for lower electronic states. rev-vdW-DF2's also tested for a magnet, and the other methods have spin only where it found one. Wavenumbers are with the slab held still, so by the reduced mass the stretch of a bond to one of its atoms is too low, by up to about half where that atom is much the lighter. Reactants and products are each at their lowest found, and apart, from runs that aren't among those timed here. Atoms count as bonded within 1.22 times the sum of their covalent radii plus 0.1 Å, and hollows of different stacking aren't told apart.", "search": "The learned potential PET-MAD began 32 scans, and refined the lowest, which it also tried at 24 other places. Another learned potential climbed from 32 copies of the lowest tops. DFT tried 2 of the lowest paths, and a lower one may exist. Moves between sites and conformers are taken to be faster than the step. One calculator jumped between all these structures, which is the likely cause of any warning on its trajectory's energy.", "known_errors": ["Against 15 barriers of small molecules on Ru, Rh, Ir and NiAl, derived from measurements (three are those of functionals that match molecular beams, one of them RPBE), the mean absolute error was 0.41 eV (46% of the mean size) in rev-vdW-DF2, 0.50 (55%) in r²SCAN+rVV10, 0.35 (39%) in optB88-vdW and 0.16 (18%) in RPBE. On average rev-vdW-DF2 put the 7 from the gas 0.56 eV (77%) too low, the 5 splittings on the surface 0.29 eV (31%) too low and the 3 recombinations 0.28 eV (22%) too high. In rev-vdW-DF2, 29 differences between them of over 0.2 eV (0.87 on average) were 58% off, and 86% had the right sign. So rev-vdW-DF2 missed our pass mark (0.2 eV and 25%, with differences under 50% off and 85% right in sign). RPBE met it. Trends between faces are barely tested. No measured case had a halogen, a precursor or a large ligand, or was on Mo or a silicide.", "In all 26 whole reactions that were checked against tabulated enthalpies (of metal halides, carbonyls and RuO₄), all four methods put the way from the gaseous precursor to the film too far uphill, by a mean 1.6 to 1.9 eV a molecule (47% to 57% of the mean size). Their spread doesn't show this error, and how it's shared among the steps is unknown.", "A random 162 steps were searched again on PET-MAD alone, about three times as hard and from another seed. In rev-vdW-DF2 its top was over 0.1 eV lower (about 14% of a typical barrier) in 24, and that much higher in 11. Only 10 of the lower ones were converged saddles that lead to the products, and those were at most 0.5 eV lower.", "As a test of the program alone, VASP made r²SCAN+rVV10 single points on the same structures for 1099 steps of smaller fragments without spin. Its barriers differed from our DFT code's by a mean 0.004 eV (0.6% of their mean size), and by at most 0.03."], "outcome": "The top is a saddle that was converged on DFT's forces, with a negative curvature along its mode. DFT relaxations from its two sides gave the structures before and after it. Those could stop at 0.05 eV/Å, so either may be a shelf and no true minimum.", "top_above_the_reactants_eV": {"rev-vdW-DF2": 0.22, "r²SCAN+rVV10": 0.17, "optB88-vdW": 0.3, "RPBE": 0.36, "range": "0.19 eV, 72% of their mean size (0.13 eV without RPBE)"}, "reaction_energy_eV": {"rev-vdW-DF2": -0.37, "r²SCAN+rVV10": -0.41, "optB88-vdW": -0.27, "RPBE": -0.32, "range": "0.14 eV, 41% of their mean size (0.14 eV without RPBE)", "signs": "agree"}, "rates": {"about": "By transition-state theory, at kT/h over the highest in free energy of the top and the two sides, with no tunnelling, diffusion or count of equivalent paths. Where two fragments meet, a constant is per site, and is to be multiplied by both coverages. The adsorbate's atoms vibrate harmonically on a rigid slab, with imaginary modes and those under 50 cm⁻¹ raised to that, which understates the entropy of what is loosely bound.", "°C": [200, 300, 400], "forward": {"rev-vdW-DF2_zero_point_change_to_the_top_eV": -0.01, "rev-vdW-DF2_prefactor_over_the_top_at_300_°C_per_s": "1.0e+12", "log10_rate_constant_per_s": {"rev-vdW-DF2": [9.7, 10.1, 10.4], "r²SCAN+rVV10": [10.3, 10.6, 10.8], "optB88-vdW": [8.9, 9.5, 9.8], "RPBE": [8.3, 8.9, 9.4], "range": [2.0, 1.7, 1.4], "range_without_RPBE": [1.4, 1.1, 1.0]}}, "backward": {"rev-vdW-DF2_zero_point_change_to_the_top_eV": -0.03, "rev-vdW-DF2_prefactor_over_the_top_at_300_°C_per_s": "1.5e+12", "log10_rate_constant_per_s": {"rev-vdW-DF2": [6.2, 7.3, 8.0], "r²SCAN+rVV10": [6.3, 7.3, 8.0], "optB88-vdW": [6.4, 7.5, 8.2], "RPBE": [5.3, 6.5, 7.3], "range": [1.1, 1.0, 0.9], "range_without_RPBE": [0.2, 0.2, 0.2]}}}, "in_rev-vdW-DF2": {"apart": {"Al(CH2CHCH2)Cl*": "Al to 2 Al and 2 Rh; C to 1 Rh", "AlCl*": "Al to 2 Al and 2 Rh", "CH2CHCH2*": "C to 1 Rh (×3)"}, "along_the_path": {"before": {"eV_against_the_top_on_the_structures_mesh": -0.18, "parting_Al1–C7_Å": 2.07, "bonded": "Al to 2 Al and 2 Rh; C to 1 Rh (×2)"}, "top": {"eV_against_the_top_on_the_structures_mesh": 0.0, "parting_Al1–C7_Å": 2.85, "bonded": "Al to 2 Al and 2 Rh; C to 1 Rh (×2); C to 1 Al"}, "after": {"eV_against_the_top_on_the_structures_mesh": -0.58, "parting_Al1–C7_Å": 4.45, "bonded": "Al to 2 Al and 2 Rh; C to 1 Rh (×3)"}}, "at_the_top": {"bonds_to_the_slab_Å": {"Al1–Rh(s)": [2.44, 2.44], "Al1–Al(s)": [2.72, 2.89], "C2–Rh(s)": [2.24], "C5–Rh(s)": [2.28], "C7–Al(s)": [2.13]}, "own_bonds_Å": {"C2–C5": 1.41, "C5–C7": 1.48, "Al1–Cl10": 2.12}, "bader_charge_e": 0.26, "bader_charges_e": {"Al1": 1.77, "C2": -0.14, "C5": -0.09, "C7": -0.56, "Cl10": -0.81}, "work_function_eV": {"clean": 5.05, "with_it": 4.96}, "d_band_centre_of_the_bonded_atoms_when_clean_eV": -1.61, "largest_move_of_a_slab_atom_Å": 0.16, "wavenumbers_cm-1": "95i 50 67 102 148 160 174 199 274 335 418 470 540 571 755 893 918 932 963 1013 1154 1190 1333 1391 1448 2883 2938 2987 2994 3072", "structure_Å": "Al1 0.00 0.00 1.80; C2 3.04 -4.13 2.11; H3 4.05 -3.84 2.39; H4 2.76 -5.14 2.43; C5 2.03 -3.15 2.07; H6 1.01 -3.47 2.33; C7 2.27 -1.69 2.14; H8 3.35 -1.46 2.23; H9 1.77 -1.22 3.01; Cl10 -0.33 0.22 3.88; Al(s) -1.82 1.25 -0.06; Al(s) 1.76 -1.22 0.12; Rh(s) 0.81 1.22 -0.14; Rh(s) -0.88 -1.20 -0.14; Rh(s) 2.58 -3.76 -0.06"}}, "run_times": ["a search for a fragment's poses with the learned potential PET-MAD (74 atoms): 522 s on 16 vCPUs (Intel Xeon).", "a search for a step's saddles with the learned potential PET-MAD (74 atoms): 821 s on 16 vCPUs (AMD EPYC).", "rev-vdW-DF2 search for a saddle and its ends in our DFT code, with the learned potential PET-MAD choosing the steps (74 atoms): 1,573 s on 16 vCPUs (Intel Xeon).", "rev-vdW-DF2 relaxation of a slab in our DFT code (64 atoms): 21 s on 16 vCPUs (AMD EPYC).", "rev-vdW-DF2 single point on a slab in our DFT code, with a search for lower electronic states, 3 runs (64 to 74 atoms): 12 to 674 s each on 16 vCPUs (AMD EPYC, Intel Xeon).", "r²SCAN+rVV10 single point on a slab in our DFT code, with a search for lower electronic states, 2 runs (64 to 74 atoms): 55 to 91 s each on 16 vCPUs (AMD EPYC).", "optB88-vdW single point on a slab in our DFT code, with a search for lower electronic states, 2 runs (64 to 74 atoms): 19 to 172 s each on 16 vCPUs (AMD EPYC, Intel Xeon).", "RPBE single point on a slab in our DFT code, with a search for lower electronic states, 2 runs (64 to 74 atoms): 16 to 26 s each on 16 vCPUs (AMD EPYC).", "searches for saddles and their ends with a learned potential, and not DFT (74 atoms): 22 s on one shared H100.", "rev-vdW-DF2 force constants of an adsorbate by finite differences in our DFT code, 2 runs (74 atoms): 458 to 1,021 s each on 16 vCPUs (Intel Xeon)."]}